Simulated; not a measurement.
{"formula": "WSiO5", "space_group": "C2/c", "property": "point defect", "of": {"defect": "Si vacancy"}, "method": {"name": "r²SCAN supercell at one k-point, searched from several starting structures in PBEsol, corrected for its size, and set against HSE06's band edges", "program": "VASP 6.6.1, with our DFT code for the band edges and the permittivity, and pydefect 0.10.1 for the correction", "known_error": "This sort of defect wasn't checked systematically, but donors' levels deeper than 0.1 eV were 0.4 eV from measured ones on average, and anion vacancies' 0.6 eV; formation energies were 0.5 eV off for Schottky and Frenkel pairs, nearly all in halides, and a like calculation of neutral oxygen vacancies was 0.8 eV off."}, "notes": ["Charges from +4 to −4 were calculated, in a supercell of 70 atoms whose images lie 10.4 Å apart. There, at one mean-value k-point, away from Γ, VASP relaxed 50 defect structures with PBEsol, and then, with r²SCAN, the best at each charge that the defect held. A relaxation stops, often at its first step in the second functional, once it is predicted to gain under 4 meV more in the first or 8 meV in the second, and that gain is counted. One that runs out of steps may have up to 50 meV left. The size correction (after Kumagai and Oba) uses a static permittivity taken as 10 to over 200 by axis. In our DFT code's perturbation theory with r²SCAN a polar vibration is imaginary, at 205i cm⁻¹, so the crystal has no static permittivity of its own, and that vibration is taken as real and very soft.", "The band edges are HSE06's, by our DFT code, 3.8 eV apart. Aligned by the mean electrostatic potential, HSE06's valence-band top lies 0.76 eV below r²SCAN's, and its conduction-band bottom 0.29 eV above r²SCAN's, whose gap is 2.78 eV with the supercell's settings. These values leave out spin–orbit coupling, which narrows the ground state's gap by 0.06 eV. Unless it is said below, a deep level stays put while those edges move, so its depth changes by that edge's shift.", "Each charge's spin was chosen at a k-point that splits degenerate levels, and in PBEsol unless another came close there, so a higher one may be the true one. Only the nearest neighbours are listed, so longer bonds may be left out.", "The remaining notes are on the crystal's structure and ground state.", "The gap in r²SCAN is typically 20 to 30% too narrow, by our tests."], "caution": "Some of these results are doubtful; see the notes after them.", "structure": {"cell": {"a": 7.431, "b": 7.417, "c": 7.341, "beta": 119.5}, "sites": [["W", "4a", 0, 0, 0], ["Si", "4e", 0, 0.3775, 0.25], ["O", "4e", 0, 0.9345, 0.25], ["O", "8f", -0.001, 0.2457, 0.072], ["O", "8f", 0.2054, 0.5005, 0.3517]], "relaxed_in": "r²SCAN", "starting_structure": "a calculated one from the Alexandria database"}, "values": {"stable_charges": null, "transition_levels": null, "formation_energy_with_fermi_level_at_valence_band_top_eV": null, "formation_energy_with_fermi_level_in_mid_gap_eV": null}, "ground_state": {"method": "r²SCAN", "program": "our DFT code", "energy_above_hull_meV_per_atom": 62, "magnetic_order": "none"}, "notes_on_the_results": {"notes": ["By its imaginary polar vibration the perfect crystal would distort at 0 K, and these numbers are for the undistorted form.", "In our DFT code's perturbation theory with r²SCAN a polar vibration at Γ is imaginary, at 205i cm⁻¹, so the crystal would distort, unless zero-point motion or heat holds it. The numbers below are for its undistorted form, and may include some of that distortion's gain. Any correction for the cell's size uses a stand-in for its permittivity. So they are printed only as calculated, and, whatever is said below, none counts as a value.", "The defect's levels aren't settled, since the perfect crystal itself gains by the distortion that the defect sets off.", "What follows is what came out all the same, and none of it is settled. Started from the distortion around one of the defect's states, the perfect supercell falls by 0.38 eV in PBEsol, and each state's energy may hold a gain of that kind. As the Fermi level rises through the gap, the defect's charge goes from +4 to +3, then 0, then −4. (+4/+3) lies 0.29 eV above the valence-band top and 3.55 eV below the conduction-band bottom. (+3/0) lies 1.82 eV above the valence-band top and 2.01 eV below the conduction-band bottom. It takes more than one electron at once (negative U), and there the charge +2 lies 0.59 eV higher and +1 lies 0.36 eV higher. (0/−4) lies 2.09 eV above the valence-band top and 1.74 eV below the conduction-band bottom. It takes more than one electron at once (negative U), and there the charge −1 lies 0.25 eV higher, −2 lies 0.39 eV higher and −3 lies 0.63 eV higher with its hole self-trapped (and its self-interaction taken out).", "At a charge of −4, its 4 nearest O (at first 1.62 Å away) move about 0.15 Å outwards. At a charge of 0, with two unpaired electrons and 95% of the atoms' spin on two O, one O atom nearby moves 1.4 Å, and then has 1 O at 1.22 Å. At a charge of +3, with one unpaired electron and 83% of the atoms' spin on three O, one O atom nearby moves 2.1 Å, into the empty site, and then has 1 O at 1.27 Å, while one other O atom moves 1.1 Å towards the site, and 4 atoms have between them formed 2 O–O bonds of 1.27 to 1.30 Å. At a charge of +4, one O atom nearby moves 1.7 Å, into the empty site, and then has 1 O at 1.23 Å, while one other O atom moves 1.7 Å, and 4 atoms have between them formed 2 O–O bonds of 1.24 Å.", "At a charge of −2 it can rearrange, but the best such structure that was found misses being stable by 0.39 eV where it comes nearest: its 4 nearest O (at first 1.62 Å away) move by up to 0.2 Å outwards and 0.2 Å inwards, and two O have formed a bond of 1.39 Å.", "Formation energy, not settled: 4.55 eV with the Fermi level in mid-gap (−1.21 eV at the valence-band top and −2.43 eV at the conduction-band bottom), under the conditions of growth that favour the defect most, with a chemical potential, counted from the element at 0 K, of −6.86 eV for Si, in equilibrium with O₂ gas at 1000 K and 1 bar and solid SiO₂ from the Materials Project. Under the conditions that favour it least, it costs 2.38 eV more. Where the energy is below zero, the defect would form until it had moved the Fermi level. These energies put the crystal 62 meV per atom above its competing phases of other formulas, so it is taken as level with them, which narrows the chemical potentials' range or fixes them.", "At a charge of −1 the defect can capture a hole from the valence-band top, which frees 2.34 eV. Its luminescence isn't settled, since its levels aren't, so these numbers are only for information. The atoms then rearrange, by 15.7 amu^½ Å in mass-weighted distance, and give 1.53 eV to phonons, so the emission peaks at 0.81 eV. Of that relaxation, 0.28 eV is the correction for the cell's size, mostly for the ions' polarisation beyond it. The motion and its forces are only those within the cell. An atom moves by 1.5 Å or more, so that distance is too long if a like site lies nearer. By the forces that set off that motion, the phonons' mean energy is 28 meV, and so the Huang–Rhys factor is 55. That makes the band 0.49 eV wide at half its height in the cold, and 0.69 eV at 300 K. The two states' parabolas cross 0.11 eV up, which is the classical barrier to capture without light. Any error in HSE06's gap passes into these energies. This capture is at the level (0/−1), 2.34 eV above the valence-band top and 1.49 eV below the conduction-band bottom. That isn't among the levels above, since the state at a charge of −1 misses being stable by 0.25 eV where it comes nearest. In that state, with one unpaired electron and 86% of the atoms' spin on two O, its 4 nearest O (at first 1.62 Å away) move by up to 0.2 Å outwards and 0.2 Å inwards, and two O have formed a bond of 1.30 Å.", "At a charge of −2 or above, the vacancy's holes can bond the anions around it in many ways. So further starting structures brought those anions together, or moved one towards the empty site. The most promising new structures, if any, were also relaxed in r²SCAN, and count where it finds them clearly lower. A still lower one isn't ruled out. That near the valence-band top, and at so high a charge, (+4/+3) may not lie in the gap at all, given the error of the correction for the cell's size."]}, "run_times": {"this_property": ["Our DFT code, r²SCAN single point (14 atoms, 54 k-points): 11 s on 4 vCPUs (Intel Xeon Platinum 8259CL).", "Our DFT code, HSE06 single point with band energies (14 atoms, 54 k-points, bands at 2 k-points): 42 s on 16 vCPUs (AMD EPYC).", "Our DFT code, r²SCAN single point with band energies (14 atoms, 128 k-points, bands at 4 k-points): 7 s on 4 vCPUs (AMD EPYC 9R45).", "Our DFT code, r²SCAN DFPT Γ-point phonons, permittivity and Born charges with their ground state (14 atoms, 100 k-points, further k-points of its own for the field's response): 5 s on one H100 GPU.", "pydefect, finite-size charge corrections, 53 runs: 2 to 7 s each on 4 vCPUs, summing to 3.1 min.", "Its runs, timed or not, include those on the perfect crystal, and any on an element, but not those behind its hull of competing phases."]}}